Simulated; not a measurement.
{"formula": "LaY2TaO7", "space_group": "Cmcm", "property": "band gap under pressure", "method": {"name": "r²SCAN, from cells of slightly less and more volume with the shape and atoms relaxed, at 0 K", "program": "dft", "known_error": "In our tests of r²SCAN on nine mostly stiff crystals without moments, the gap's dE/d ln V was on average 1.0 eV from the measured one and its dE/dP 7 meV per GPa, though a soft crystal's error per GPa can be many times that."}, "notes": ["The slopes leave out spin–orbit coupling, which can change them.", "The remaining notes are on the crystal's structure and ground state.", "In a wide-gap oxide of Ti, V, Nb, Ta, Mo or W, the gap in r²SCAN is typically 0 to 15% below the measured edge of absorption, by our tests."], "caution": "Some of these results are doubtful; see the notes after them.", "values": {"gap_slope_with_pressure_meV_per_GPa": 5.9, "gap_slope_with_log_volume_eV": -0.98, "least_direct_gap_slope_with_log_volume_eV": -1.5, "hydrostatic_bulk_modulus_GPa": 166}, "structure": {"cell": {"a": 7.535, "b": 10.581, "c": 7.6}, "sites": [["La", "4a", 0, 0, 0], ["Y", "8g", 0.2333, 0.266, 0.25], ["Ta", "4b", 0, 0.5, 0], ["O", "4c", 0, 0.1451, 0.25], ["O", "4c", 0, 0.4384, 0.25], ["O", "4c", 0, 0.8614, 0.25], ["O", "16h", 0.1919, 0.3741, 0.5317]], "relaxed_in": "r²SCAN", "starting_structure": "a guess, made by putting other elements into another crystal's structure, and relaxing or resizing it with learned potentials"}, "ground_state": {"method": "r²SCAN", "program": "dft", "energy_above_hull_meV_per_atom": 0, "band_gap_eV": 4.23, "band_gap_with_spin_orbit_eV": 4.13, "magnetic_order": "none"}, "notes_on_the_results": {"notes": ["With 2% less and more volume (steps of 0.02 in ln V), and the shape and atoms relaxed, the pressure changes by +3.48 and −3.18 GPa, which is a bulk modulus of 166 GPa. Each 1% of volume changes a by 0.37%, b by 0.35% and c by 0.28%.", "The r²SCAN gap changes by +19 meV when squeezed and by −20 meV when stretched, so dE/d ln V is −0.98 eV and dE/dP is 5.9 meV per GPa.", "The least direct gap changes by +29 meV when squeezed and by −31 meV when stretched, so its dE/d ln V is −1.50 eV and its dE/dP is 9.0 meV per GPa.", "A slope of under 1 eV in the volume is within the method's error, so even its sign is unsure."]}, "run_times": {"this_property": ["r²SCAN relaxation in a fixed cell, 6 runs (22 atoms, 128 k-points): from 13 s (3 steps) to 29 s (4 steps) on 16 vCPUs (AMD EPYC), summing to 1.8 min.", "r²SCAN single point with band energies, 3 runs (22 atoms, 36 k-points, bands at 36 k-points): 8 to 9 s each on 16 vCPUs (AMD EPYC), summing to 26 s.", "Together these used 36 vCPU-minutes."]}}